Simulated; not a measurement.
{"subject": "A step of wet etching: the Si–O bond of Si(OSiH₃)(OH)₂–OSiH₃, attacked in water by HF₂⁻, with 3 further water molecules", "context": "The cluster is a free molecule that stands for one site of SiO₂, with no lattice to hold it. The etchant is met in buffered and dilute HF. Clusters and etchants are crossed systematically, so this needn't be a workable etch, and one step's rate isn't a film's etch rate.", "cluster_smiles": "O[Si:1](O)(O[SiH3])[O:2][SiH3]", "etchant_smiles": "[F-:3].F", "numbered_atoms": "1 is the centre, 2 leaves it, and 3 or an atom like it attacks. Protons on N, O, S and halogens are free to move, so the names are of the starting forms.", "total_charge": -1, "method": {"search": "A learned potential (OrbMol-v2), with a correction for the solvent that we fitted to DFT, searched at random for the complexes, intermediates and saddles, with protons passing directly or by way of the other molecules. It kept only paths on which the named etchant breaks the named bond, though a water may bind the centre too, and which leave the cluster's other bonds whole. So an attack by another of the molecules, on another bond or on a capping group may be faster. Most of that search ran on a quicker network that we taught to copy the potential, which then refined the lowest. All structures are closed shells, so no path by way of radicals, or of the solid's own electrons and holes, was searched.", "structures_and_vibrations": "B3LYP-D4 in PySCF, in a C-PCM continuum of water with SMD's radii (but at least 2 Å for metals), then converged the lowest candidates, followed each saddle downhill to both its ends by relaxations in short steps, and gave the vibrations, by differences of its forces. Its basis is def2-SVP on H to F, and def2-TZVP on heavier atoms without the main groups' f functions, with diffuse functions on N, chalcogens and halogens. Every structure, vibration and energy here is from DFT or beyond. ", "energies": "Final energies are single points by PySCF, in the def2-TZVPD basis with density fitting, in SMD's continuum of water at 25 °C, with SMD18's radii for Br and I and at least 2 Å for each metal. Elements past Kr have def2's scalar-relativistic core potentials, and there is no other relativity, no spin–orbit coupling and no counterpoise correction. The second continuum is C-PCM, with 1.2 times the van der Waals radii (1.32 Å for H, and at least 2.4 Å for metals) and no surface tensions. The values in a vacuum are on the same structures. There most ions with two or more negative charges don't bind their last electrons, which only the basis holds in. CCSD(T) is a composite estimate of its basis limit in a vacuum, with ωB97M-V's solvation energy added: Hartree–Fock in quadruple zeta, MP2's correlation extrapolated from triple and quadruple zeta (both by PySCF), and Psi4's DLPNO-CCSD(T) less its local MP2 in triple zeta, with its normal cut-offs, but for a tight one on pairs and looser ones on triples. The bases are jun-cc-pV(n+d)Z for H, B to F and Al to Cl, cc-pwCVnZ for the d block, and aug-cc-pwCVnZ less its highest diffuse shell for the heavier p block, with core potentials from Cu on. The d block's outer cores and the heavier p block's d shells are correlated, and other cores are frozen. On 14 small reactions of ours, the local approximation was 0.014 eV (0.6% of their mean size) from canonical CCSD(T) on average, and at most 0.04 eV (3%), and bound every complex a little too weakly.", "charges_and_bond_orders": "Charges, Wiberg's bond orders (both in intrinsic atomic orbitals) and frontier levels are ωB97M-V's in SMD. Atoms are numbered by their lines in that point's own structure, and angles are in degrees.", "free_energies": "A free energy adds to each method's energy the zero-point and thermal terms of a rigid rotor and harmonic oscillator, with Grimme's free-rotor entropy for soft modes, at 1 mol/L. Each state is the lowest arrangement that was found for it, with no symmetry number or entropy of conformers, so values are for one bond. Changes of conformer and of hydrogen bonds, the moves of protons away from an intermediate's centre or within the reactants' and products' complexes, and a metal's uptake of water are all taken to be fast.", "barriers_and_rates": "The barrier is the largest rise in free energy along the path, from the separate reactants, their complex, or any intermediate that is reached before that rise's top. B3LYP-D4, with estimated thermal terms, judges which minima off the path are so reached. But where such a minimum seemed deep enough to raise the barrier, and its way in lay within about 30 kJ/mol of that top, ωB97M-V at 25 °C settles it for all methods. Every method's barrier is along the path that is lowest by ωB97M-V, which needn't be its own lowest. Rates are Eyring's, with no tunnelling or recrossing. The continuum is that of pure water at 25 °C at every temperature, which is a rough stand-in for a hot or concentrated bath, and its own entropy is counted in the energy. Bringing molecules together costs a gas's entropy here, so a barrier from the separate reactants probably grows too fast with temperature, by roughly 15 kJ/mol in 100 K, and these rates give no reliable activation energy."}, "known_errors": "These calculations missed their check against measurements, in every method. On 31 measured rates of molecules in water, ωB97M-V's barriers are 13 kJ/mol (17%) off on average, which is over a hundredfold in rate. It orders 49 of 53 clearly different pairs of molecules' rates rightly, but its differences are about as far off as the measured ones are large. Against 19 etch rates of Si, Ge and their compounds, each taken as one site's barrier, it's 27 kJ/mol (30%) off, and orders only 16 of 21 clear pairs rightly, so it doesn't predict selectivities. Its 22 activation energies are 30 kJ/mol (51%) too low on average. No molecule tested an oxidation, fluoride's attack on Si, or any bond of Si or Ge but Si–O, and nothing tested HfO₂, ZrO₂, a low-k film or any III–V compound but AlN. For Si–O bonds, ωB97M-V's barriers are 13 kJ/mol (19%) too high on average for four methylsiloxanes with H₃O⁺ and OH⁻, but 30 (30%) too low against six etch rates of silica. In our own tests, three new searches in place of the one, with an earlier and less thorough way of following them up, moved 102 barriers by 4 kJ/mol (6%) on average, 13 of them by over 10, and by at most 26. Converging and vibrating the structures again in a triple-zeta basis on every atom moved 21 smaller cases' barriers by 1.2 kJ/mol (1.4%) on average, and by at most 4. The forces leave out the grid's response. Adding it, on a finer grid, moved 34 structures' free energies by 0.3 kJ/mol on average (0.4% of a typical barrier), and by at most 3.", "separate_reactants": {"about": "The zero of every level is the cluster alone at 1 mol/L, and the etchant together with its waters at 1 mol/L, each in the continuum. The etchant's waters are arranged as in a further search, for forms with fewer hydrogen bonds, whose softer vibrations lower the free energy. ", "cluster": {"centre": "Si2", "centre's_charge": 1.96, "centre's_neighbours": [{"atoms": "Si2–O6", "group": "O(Si), which leaves", "length_ang": 1.619, "bond_order": 0.73, "charge": -1.02, "hydrogen_bonds_accepted": 0}, {"atoms": "Si2–O1", "group": "OH", "length_ang": 1.633, "bond_order": 0.76, "charge": -0.91, "hydrogen_bonds_accepted": 0, "angle_from_the_leaving_atom": 105}, {"atoms": "Si2–O3", "group": "OH", "length_ang": 1.636, "bond_order": 0.75, "charge": -0.91, "hydrogen_bonds_accepted": 0, "angle_from_the_leaving_atom": 112}, {"atoms": "Si2–O4", "group": "O(Si)", "length_ang": 1.619, "bond_order": 0.72, "charge": -1.02, "hydrogen_bonds_accepted": 0, "angle_from_the_leaving_atom": 111}], "highest_filled_eV": -11.099, "lowest_empty_eV": 0.637, "imaginary_modes_counted_as_real_per_cm": ["16i"]}, "etchant_with_its_waters": {"molecules": "HF₂⁻ + 3 H₂O", "highest_filled_eV": -11.33, "imaginary_modes_counted_as_real_per_cm": ["52i"]}}, "mechanism": "associative: the centre takes a new group, and the bond breaks afterwards", "lowest_path_found": [{"point": "the reactants' complex", "molecules": "Si₃H₈O₄ + HF₂⁻ + 3 H₂O", "free_energy_at_25_C_kJ_per_mol": {"ωB97M-V": 22.4, "PBE0-D3(BJ)": 17.7, "r²SCAN-D4": 9.6, "LC-ωPBE-D3(BJ)": 28.1, "CCSD(T)": 30.0, "ωB97M-V in C-PCM": 16.7}, "energy_without_thermal_terms_by_ωB97M-V_kJ_per_mol": -60.8, "centre": "Si2", "centre's_charge": 1.93, "centre's_neighbours": [{"atoms": "Si2–O6", "group": "O(Si), which leaves", "length_ang": 1.626, "bond_order": 0.72, "charge": -1.02, "hydrogen_bonds_accepted": 0}, {"atoms": "Si2–O1", "group": "OH", "length_ang": 1.633, "bond_order": 0.75, "charge": -0.91, "hydrogen_bonds_accepted": 1, "angle_from_the_leaving_atom": 111}, {"atoms": "Si2–O3", "group": "OH", "length_ang": 1.625, "bond_order": 0.79, "charge": -0.94, "hydrogen_bonds_accepted": 0, "angle_from_the_leaving_atom": 106}, {"atoms": "Si2–O4", "group": "O(Si)", "length_ang": 1.624, "bond_order": 0.72, "charge": -1.02, "hydrogen_bonds_accepted": 0, "angle_from_the_leaving_atom": 109}]}, {"point": "saddle 1", "what": "Between the two ends of its descents, Si2–F9 forms and H25 moves from O11 to F8.", "unstable_mode_per_cm": "157i", "that_mode_mostly_changes": ["Si2–F9"], "free_energy_at_25_C_kJ_per_mol": {"ωB97M-V": 56.4, "PBE0-D3(BJ)": 58.3, "r²SCAN-D4": 43.6, "LC-ωPBE-D3(BJ)": 64.7, "CCSD(T)": 71.1, "ωB97M-V in C-PCM": 55.1}, "energy_without_thermal_terms_by_ωB97M-V_kJ_per_mol": -30.1, "centre": "Si2", "centre's_charge": 1.9, "centre's_neighbours": [{"atoms": "Si2–O6", "group": "O(Si), which leaves", "length_ang": 1.675, "bond_order": 0.63, "charge": -1.04, "hydrogen_bonds_accepted": 0}, {"atoms": "Si2–O1", "group": "OH", "length_ang": 1.65, "bond_order": 0.72, "charge": -0.9, "hydrogen_bonds_accepted": 1, "angle_from_the_leaving_atom": 99}, {"atoms": "Si2–O3", "group": "OH", "length_ang": 1.654, "bond_order": 0.74, "charge": -0.91, "hydrogen_bonds_accepted": 0, "angle_from_the_leaving_atom": 96}, {"atoms": "Si2–O4", "group": "O(Si)", "length_ang": 1.646, "bond_order": 0.69, "charge": -1.01, "hydrogen_bonds_accepted": 0, "angle_from_the_leaving_atom": 100}, {"atoms": "Si2–F9", "group": "F", "length_ang": 2.188, "bond_order": 0.22, "charge": -0.66, "hydrogen_bonds_accepted": 1, "angle_from_the_leaving_atom": 176}], "other_changing_bonds": [{"atoms": "F8–H25", "length_ang": 1.128, "bond_order": 0.42}, {"atoms": "O11–H25", "length_ang": 1.223, "bond_order": 0.41}]}, {"point": "intermediate 1", "what": "an adduct", "molecules": "Si₃H₈O₄F⁻ + HF + 3 H₂O", "free_energy_at_25_C_kJ_per_mol": {"ωB97M-V": 41.0, "PBE0-D3(BJ)": 43.7, "r²SCAN-D4": 31.6, "LC-ωPBE-D3(BJ)": 48.9, "CCSD(T)": 48.0, "ωB97M-V in C-PCM": 40.0}, "energy_without_thermal_terms_by_ωB97M-V_kJ_per_mol": -51.4, "centre": "Si2", "centre's_charge": 1.89, "centre's_neighbours": [{"atoms": "Si2–O6", "group": "O(Si), which leaves", "length_ang": 1.739, "bond_order": 0.55, "charge": -1.01, "hydrogen_bonds_accepted": 1}, {"atoms": "Si2–O1", "group": "OH", "length_ang": 1.672, "bond_order": 0.72, "charge": -0.91, "hydrogen_bonds_accepted": 0, "angle_from_the_leaving_atom": 91}, {"atoms": "Si2–O3", "group": "OH", "length_ang": 1.691, "bond_order": 0.66, "charge": -0.88, "hydrogen_bonds_accepted": 1, "angle_from_the_leaving_atom": 91}, {"atoms": "Si2–O4", "group": "O(Si)", "length_ang": 1.668, "bond_order": 0.66, "charge": -1.01, "hydrogen_bonds_accepted": 0, "angle_from_the_leaving_atom": 92}, {"atoms": "Si2–F8", "group": "F", "length_ang": 1.794, "bond_order": 0.43, "charge": -0.62, "hydrogen_bonds_accepted": 1, "angle_from_the_leaving_atom": 179}]}, {"point": "saddle 2", "what": "Between the two ends of its descents, H21 moves from F9 to O6.", "unstable_mode_per_cm": "23i", "that_mode_mostly_changes": ["F9–H21", "O6–H21"], "free_energy_at_25_C_kJ_per_mol": {"ωB97M-V": 42.5, "PBE0-D3(BJ)": 46.3, "r²SCAN-D4": 34.3, "LC-ωPBE-D3(BJ)": 49.2, "CCSD(T)": 50.2, "ωB97M-V in C-PCM": 40.8}, "energy_without_thermal_terms_by_ωB97M-V_kJ_per_mol": -44.5, "note": "By ωB97M-V, with the thermal terms, it lies under a neighbouring minimum, and so is no barrier from that side.", "centre": "Si2", "centre's_charge": 1.91, "centre's_neighbours": [{"atoms": "Si2–O6", "group": "OH(Si), which leaves", "length_ang": 1.849, "bond_order": 0.43, "charge": -0.91, "hydrogen_bonds_accepted": 0}, {"atoms": "Si2–O1", "group": "OH", "length_ang": 1.68, "bond_order": 0.68, "charge": -0.88, "hydrogen_bonds_accepted": 1, "angle_from_the_leaving_atom": 87}, {"atoms": "Si2–O3", "group": "OH", "length_ang": 1.653, "bond_order": 0.75, "charge": -0.93, "hydrogen_bonds_accepted": 0, "angle_from_the_leaving_atom": 92}, {"atoms": "Si2–O4", "group": "O(Si)", "length_ang": 1.667, "bond_order": 0.64, "charge": -1.01, "hydrogen_bonds_accepted": 0, "angle_from_the_leaving_atom": 86}, {"atoms": "Si2–F8", "group": "F", "length_ang": 1.713, "bond_order": 0.5, "charge": -0.64, "hydrogen_bonds_accepted": 0, "angle_from_the_leaving_atom": 177}], "other_changing_bonds": [{"atoms": "O6–H21", "length_ang": 1.189, "bond_order": 0.43}, {"atoms": "F9–H21", "length_ang": 1.155, "bond_order": 0.39}]}, {"point": "intermediate 2", "what": "an adduct", "molecules": "Si₃H₉O₄F + F⁻ + 3 H₂O", "free_energy_at_25_C_kJ_per_mol": {"ωB97M-V": 46.5, "PBE0-D3(BJ)": 50.3, "r²SCAN-D4": 38.5, "LC-ωPBE-D3(BJ)": 54.5, "CCSD(T)": 54.8, "ωB97M-V in C-PCM": 42.9}, "energy_without_thermal_terms_by_ωB97M-V_kJ_per_mol": -42.3, "centre": "Si2", "centre's_charge": 1.92, "centre's_neighbours": [{"atoms": "Si2–O6", "group": "OH(Si), which leaves", "length_ang": 2.007, "bond_order": 0.32, "charge": -0.87, "hydrogen_bonds_accepted": 0}, {"atoms": "Si2–O1", "group": "OH", "length_ang": 1.645, "bond_order": 0.76, "charge": -0.93, "hydrogen_bonds_accepted": 0, "angle_from_the_leaving_atom": 89}, {"atoms": "Si2–O3", "group": "OH", "length_ang": 1.645, "bond_order": 0.76, "charge": -0.94, "hydrogen_bonds_accepted": 0, "angle_from_the_leaving_atom": 89}, {"atoms": "Si2–O4", "group": "O(Si)", "length_ang": 1.661, "bond_order": 0.64, "charge": -1.02, "hydrogen_bonds_accepted": 0, "angle_from_the_leaving_atom": 82}, {"atoms": "Si2–F8", "group": "F", "length_ang": 1.686, "bond_order": 0.51, "charge": -0.64, "hydrogen_bonds_accepted": 0, "angle_from_the_leaving_atom": 177}]}, {"point": "saddle 3", "what": "Between the two ends of its descents, Si2–O6 breaks.", "unstable_mode_per_cm": "99i", "that_mode_mostly_changes": ["Si2–O6"], "free_energy_at_25_C_kJ_per_mol": {"ωB97M-V": 49.2, "PBE0-D3(BJ)": 53.4, "r²SCAN-D4": 41.5, "LC-ωPBE-D3(BJ)": 58.7, "CCSD(T)": 58.0, "ωB97M-V in C-PCM": 44.3}, "energy_without_thermal_terms_by_ωB97M-V_kJ_per_mol": -39.9, "centre": "Si2", "centre's_charge": 1.93, "centre's_neighbours": [{"atoms": "Si2–O6", "group": "OH(Si), which leaves", "length_ang": 2.207, "bond_order": 0.23, "charge": -0.88, "hydrogen_bonds_accepted": 0}, {"atoms": "Si2–O1", "group": "OH", "length_ang": 1.632, "bond_order": 0.78, "charge": -0.93, "hydrogen_bonds_accepted": 0, "angle_from_the_leaving_atom": 86}, {"atoms": "Si2–O3", "group": "OH", "length_ang": 1.632, "bond_order": 0.77, "charge": -0.93, "hydrogen_bonds_accepted": 0, "angle_from_the_leaving_atom": 86}, {"atoms": "Si2–O4", "group": "O(Si)", "length_ang": 1.647, "bond_order": 0.66, "charge": -1.02, "hydrogen_bonds_accepted": 0, "angle_from_the_leaving_atom": 80}, {"atoms": "Si2–F8", "group": "F", "length_ang": 1.663, "bond_order": 0.54, "charge": -0.63, "hydrogen_bonds_accepted": 0, "angle_from_the_leaving_atom": 177}]}, {"point": "the products' complex", "molecules": "Si₂H₅O₃F + SiH₄O + F⁻ + 3 H₂O", "free_energy_at_25_C_kJ_per_mol": {"ωB97M-V": 26.9, "PBE0-D3(BJ)": 21.9, "r²SCAN-D4": 12.0, "LC-ωPBE-D3(BJ)": 34.0, "CCSD(T)": 34.0, "ωB97M-V in C-PCM": 21.4}, "energy_without_thermal_terms_by_ωB97M-V_kJ_per_mol": -64.3, "centre": "Si2", "centre's_charge": 1.99, "centre's_neighbours": [{"atoms": "Si2–O6", "group": "OH(Si), which leaves", "length_ang": 3.81, "bond_order": 0, "charge": -0.92, "hydrogen_bonds_accepted": 1}, {"atoms": "Si2–O1", "group": "OH", "length_ang": 1.611, "bond_order": 0.81, "charge": -0.95, "hydrogen_bonds_accepted": 0}, {"atoms": "Si2–O3", "group": "OH", "length_ang": 1.623, "bond_order": 0.77, "charge": -0.93, "hydrogen_bonds_accepted": 1}, {"atoms": "Si2–O4", "group": "O(Si)", "length_ang": 1.614, "bond_order": 0.73, "charge": -1.02, "hydrogen_bonds_accepted": 0}, {"atoms": "Si2–F8", "group": "F", "length_ang": 1.615, "bond_order": 0.61, "charge": -0.59, "hydrogen_bonds_accepted": 0}]}], "barrier": {"at_25_C_kJ_per_mol": {"ωB97M-V": 56.4, "PBE0-D3(BJ)": 58.3, "r²SCAN-D4": 43.6, "LC-ωPBE-D3(BJ)": 64.7, "CCSD(T)": 71.1, "ωB97M-V in C-PCM": 55.1}, "range_over_the_methods_kJ_per_mol": 27.5, "that_range_as_percent_of_ωB97M-V's_barrier": 49, "by_ωB97M-V_it_runs": "from the separate reactants to saddle 1", "its_parts_by_ωB97M-V_kJ_per_mol": {"energy_in_a_vacuum": -100.6, "the_continuum": 70.5, "zero_point_energy": 14.8, "thermal_enthalpy": -10.6, "minus_T_times_entropy": 82.3}, "the_same_rise_by_the_structures'_B3LYP-D4_kJ_per_mol": 66.2}, "rates": [{"celsius": 25, "barrier_by_ωB97M-V_kJ_per_mol": 56.4, "log10_of_the_rate_per_second_with_1_mol_per_L_of_etchant": {"ωB97M-V": 2.9, "PBE0-D3(BJ)": 2.6, "r²SCAN-D4": 5.1, "LC-ωPBE-D3(BJ)": 1.5, "CCSD(T)": 0.3, "ωB97M-V in C-PCM": 3.1}, "log10_of_the_dilute_rate_constant_from_the_separate_reactants_by_ωB97M-V_L_per_mol_s": 2.9}, {"celsius": 80, "barrier_by_ωB97M-V_kJ_per_mol": 70.3, "log10_of_the_rate_per_second_with_1_mol_per_L_of_etchant": {"ωB97M-V": 2.5, "PBE0-D3(BJ)": 2.2, "r²SCAN-D4": 4.4, "LC-ωPBE-D3(BJ)": 1.2, "CCSD(T)": 0.3, "ωB97M-V in C-PCM": 2.7}}], "net_reaction": {"about": "That bond's reaction with the neutral reagent, between separate molecules in the continuum with no explicit water, each at 1 mol/L but for water, which is pure. Against eight measured equilibria, ωB97M-V's net reactions are 28 kJ/mol (109%) too favourable for the four in which HF replaces a borate's OH, and 6 (47%) off on average for the rest. Against the NBS tables (Wagman et al., J. Phys. Chem. Ref. Data 11, Suppl. 2, 1982), ωB97M-V in SMD hydrates a lone HF 14 kJ/mol (43%) too weakly, and a water 4 kJ/mol (16%) too strongly, which by itself makes the side with HF too high.", "smiles": "F + O[Si](O)(O[SiH3])O[SiH3] >> O[SiH3] + O[Si](O)(F)O[SiH3]", "free_energy_at_25_C_kJ_per_mol": {"ωB97M-V": -26.8, "PBE0-D3(BJ)": -24.6, "r²SCAN-D4": -29.7, "LC-ωPBE-D3(BJ)": -23.0, "CCSD(T)": -25.6, "ωB97M-V in C-PCM": -24.1}, "energy_without_thermal_terms_by_ωB97M-V_kJ_per_mol": -21.8}, "other_saddles_or_held_points": {"about": "These are the structures' own B3LYP-D4 energies, with no thermal terms, above the reactants' complex. None is on the paths above.", "list": [{"between": ["the reactants' complex", "an adduct"], "is_a_saddle": true, "energy_kJ_per_mol": 60.7, "changing_bonds_ang": ["Si–F 2.32", "O–H 1.39", "F–H 1.02"]}, {"between": ["intermediate 1", "an adduct"], "is_a_saddle": true, "energy_kJ_per_mol": 74.8, "changing_bonds_ang": ["F–H 2.93"]}]}, "starts_in_the_search": 9239, "doubts": ["Some of these results are doubtful; see the notes after them."], "series": ["Si–OSiH₃, with OH or OSiH₃ on the centre, in which what changes is the number of OSiH₃ groups on the centre", "Si(OSiH₃)–OSiH₃, with OH or F on the centre, in which what changes is the number of F groups on the centre", "Si(OSiH₃)(OH)₂–OSiH₃ with each etchant"], "structures_ang": {"the separate cluster": ["O -2.441 0.734 0.450", "Si -0.810 0.674 0.385", "O -0.113 2.071 0.872", "O -0.294 0.429 -1.129", "Si 0.935 0.482 -2.228", "O -0.396 -0.566 1.340", "Si 0.429 -1.984 1.510", "H -2.897 1.464 0.005", "H -0.295 2.407 1.763", "H 0.892 1.777 -2.947", "H 2.237 0.339 -1.533", "H 0.745 -0.633 -3.183", "H 1.373 -1.848 2.644", "H 1.174 -2.278 0.263", "H -0.540 -3.069 1.789"], "the reactants' complex": ["O -0.524 1.309 -0.409", "Si -0.283 -0.209 -0.963", "O -1.061 -1.328 -0.079", "O 1.329 -0.409 -0.965", "Si 2.659 -1.356 -0.769", "O -0.845 -0.373 -2.480", "Si -0.508 -0.383 -4.091", "F -0.465 -1.419 2.440", "F 1.753 -0.740 2.477", "O 1.073 1.901 1.867", "O -1.348 1.052 3.131", "O -2.761 1.827 0.936", "H -1.409 1.518 0.007", "H -0.864 -1.381 0.897", "H 2.309 -2.595 -0.035", "H 3.187 -1.715 -2.107", "H 3.687 -0.593 -0.027", "H -1.516 -1.232 -4.767", "H 0.850 -0.932 -4.323", "H -0.581 0.998 -4.626", "H 0.762 -1.073 2.470", "H 1.457 1.023 2.061", "H 0.606 1.773 1.014", "H -1.140 0.106 2.955", "H -0.528 1.506 2.838", "H -2.364 1.523 1.796", "H -3.477 1.201 0.750"], "saddle 1": ["O -0.407 -0.840 0.707", "Si 1.076 -0.185 0.400", "O 1.556 1.126 1.288", "O 1.646 -0.384 -1.132", "Si 1.320 0.276 -2.608", "O 2.032 -1.303 1.201", "Si 3.005 -2.542 0.767", "F -3.892 1.401 -0.487", "F -0.070 1.393 -0.592", "O -2.438 -0.785 -1.100", "O -2.047 2.236 0.704", "O -1.779 0.462 2.733", "H -1.127 -0.708 0.038", "H 1.125 1.937 0.979", "H 2.185 -0.474 -3.558", "H -0.085 0.070 -3.032", "H 1.695 1.705 -2.697", "H 3.428 -3.247 2.001", "H 4.218 -2.060 0.057", "H 2.299 -3.508 -0.116", "H -1.239 1.935 0.159", "H -3.026 -0.009 -0.946", "H -2.044 -0.628 -1.972", "H -1.989 1.697 1.538", "H -3.025 1.826 0.095", "H -1.173 0.714 3.446", "H -1.242 -0.104 2.129"], "intermediate 1": ["O -0.831 -1.370 0.442", "Si 0.340 -0.178 0.504", "O 0.013 1.375 -0.080", "O 1.811 -0.449 1.242", "Si 2.440 -0.245 2.746", "O 0.949 -0.670 -1.049", "Si 2.500 -0.898 -1.531", "F -0.323 0.345 2.087", "F -3.861 0.847 -0.489", "O -1.007 -1.018 -2.911", "O -1.992 1.289 -1.913", "O -3.005 1.064 2.170", "H -1.424 -1.371 1.207", "H -0.324 1.973 0.603", "H 1.758 -1.101 3.748", "H 3.866 -0.646 2.673", "H 2.367 1.172 3.183", "H 3.357 0.286 -1.264", "H 2.463 -1.121 -3.000", "H 3.125 -2.090 -0.904", "H -0.256 -0.953 -2.267", "H -1.739 0.458 -2.399", "H -0.598 -0.943 -3.787", "H -1.232 1.423 -1.289", "H -3.051 1.027 -1.124", "H -3.288 0.974 1.238", "H -2.057 0.823 2.166"], "saddle 2": ["O 1.517 -0.716 1.032", "Si -0.097 -0.392 1.365", "O -1.196 -1.623 1.466", "O -0.607 1.192 1.467", "Si -0.811 2.316 2.648", "O -0.338 -0.221 -0.461", "Si -0.905 1.158 -1.216", "F 0.186 -0.473 3.053", "F 0.120 -2.061 -1.838", "O 2.963 0.694 -0.822", "O 2.286 -0.848 -3.066", "O -2.271 -2.842 -0.808", "H 2.047 -0.887 1.825", "H -1.615 -1.948 0.638", "H -1.794 1.861 3.662", "H -1.324 3.541 1.991", "H 0.474 2.628 3.321", "H 0.016 2.303 -1.048", "H -2.272 1.510 -0.774", "H -0.953 0.798 -2.654", "H -0.082 -1.154 -1.153", "H 2.594 1.589 -0.858", "H 2.425 0.224 -0.139", "H 2.550 -0.267 -2.317", "H 1.525 -1.349 -2.710", "H -2.972 -2.349 -1.261", "H -1.465 -2.681 -1.344"], "intermediate 2": ["O 1.041 -1.223 1.953", "Si 0.998 0.303 1.340", "O -0.251 1.321 1.670", "O 2.072 0.733 0.148", "Si 3.498 1.545 0.042", "O -0.043 -0.391 -0.229", "Si 0.413 -0.147 -1.822", "F 1.948 0.906 2.595", "F -2.062 -1.691 0.132", "O -3.779 -0.009 -0.854", "O -0.288 -3.434 0.957", "O -2.203 2.090 -0.083", "H 0.597 -1.970 1.491", "H -0.945 1.477 0.985", "H 3.365 2.927 0.565", "H 4.569 0.841 0.788", "H 3.858 1.599 -1.395", "H 1.670 -0.854 -2.146", "H -0.687 -0.735 -2.626", "H 0.518 1.293 -2.137", "H -0.932 -0.925 -0.059", "H -4.603 -0.036 -0.345", "H -3.200 -0.715 -0.461", "H 0.114 -3.845 0.177", "H -1.044 -2.898 0.605", "H -2.799 1.366 -0.402", "H -1.822 2.475 -0.886"], "saddle 3": ["O 1.077 -1.238 1.966", "Si 1.052 0.311 1.452", "O -0.244 1.265 1.727", "O 2.064 0.742 0.227", "Si 3.465 1.575 0.002", "O -0.083 -0.443 -0.284", "Si 0.391 -0.154 -1.851", "F 1.974 0.895 2.708", "F -2.140 -1.777 0.074", "O -3.721 0.022 -0.904", "O -0.328 -3.385 1.023", "O -2.144 2.072 -0.031", "H 0.587 -1.962 1.506", "H -0.913 1.435 1.019", "H 3.335 2.965 0.503", "H 4.590 0.906 0.701", "H 3.731 1.598 -1.454", "H 1.676 -0.820 -2.161", "H -0.664 -0.727 -2.726", "H 0.494 1.297 -2.122", "H -0.951 -0.966 -0.130", "H -4.571 0.002 -0.439", "H -3.188 -0.727 -0.516", "H 0.087 -3.842 0.277", "H -1.090 -2.883 0.629", "H -2.739 1.361 -0.382", "H -1.747 2.479 -0.816"], "the products' complex": ["O -0.932 0.347 2.366", "Si -1.837 0.125 1.052", "O -1.528 -1.263 0.272", "O -1.756 1.365 0.021", "Si -2.247 2.201 -1.309", "O 1.783 0.651 -0.013", "Si 1.672 2.297 -0.056", "F -3.366 0.087 1.569", "F 1.421 -0.535 2.179", "O 0.415 -0.926 -1.814", "O 1.518 -3.352 -1.146", "O 0.341 -2.790 1.311", "H 0.027 0.019 2.352", "H -0.873 -1.913 0.686", "H -1.842 3.614 -1.140", "H -1.608 1.633 -2.517", "H -3.722 2.111 -1.435", "H 3.024 2.915 -0.068", "H 0.973 2.676 -1.307", "H 0.925 2.814 1.117", "H 1.695 0.171 0.876", "H 0.950 -0.333 -1.236", "H -0.398 -1.056 -1.288", "H 1.187 -2.481 -1.484", "H 2.484 -3.280 -1.167", "H 0.860 -2.028 1.677", "H 0.832 -3.070 0.503"]}, "notes_on_the_results": {"doubts": ["For saddle 2: the surface is so flat that the vibrations don't confirm it as a saddle."]}, "run_times": ["search by a learned potential (OrbMol-v2) plus a model of solvation (27 atoms): 724 s on 32 vCPUs (AMD EPYC).", "convergence of saddles, with the descents to their ends, by B3LYP-D4 in C-PCM water, in PySCF, 5 runs (27 atoms): 653 to 913 s each on 8 vCPUs (AMD EPYC).", "relaxation of the lowest candidates by B3LYP-D4 in C-PCM water, in PySCF, 5 runs (27 atoms): 43 to 541 s each on 8 vCPUs (AMD EPYC).", "vibrations by B3LYP-D4 in C-PCM water, in PySCF, 7 runs (27 atoms): 484 to 985 s each on 32 vCPUs (AMD EPYC, Intel Xeon).", "search by a learned potential (OrbMol-v2) plus a model of solvation, 3 runs (11 to 15 atoms): 97 to 333 s each on 16 vCPUs (AMD EPYC).", "relaxation of the lowest candidates by B3LYP-D4 in C-PCM water, in PySCF, 5 runs (2 to 15 atoms): 12 to 315 s each on 4 vCPUs (AMD EPYC, Intel Xeon).", "vibrations by B3LYP-D4 in C-PCM water, in PySCF (15 atoms): 145 s on 16 vCPUs (AMD EPYC).", "vibrations by B3LYP-D4 in C-PCM water, in PySCF, 4 runs (2 to 12 atoms): 7 to 245 s each on 4 vCPUs (AMD EPYC).", "search by a learned potential (OrbMol-v2) plus a model of solvation, 2 runs (2 to 6 atoms): 11 to 18 s each on 4 vCPUs (AMD EPYC).", "def2-TZVPD single points in PySCF, in four functionals in SMD water, and in ωB97M-V also in C-PCM and a vacuum, 12 runs (2 to 27 atoms): 11 to 1,344 s each on 4 vCPUs (AMD EPYC, Intel Xeon)."]}